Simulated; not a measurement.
{"material": "amorphous La₀.₉Sr₀.₁O₁.₄₅ on Si", "family": "amorphous insulators on silicon, germanium and other cubic channels", "design": {"channel": "Si", "host": "La", "guest": "Sr", "share": 0.1, "nitrogen": 0}, "what": "one cell of amorphous La₀.₉Sr₀.₁O₁.₄₅", "formula": "La34Sr4O55", "method": "Quenched from the melt with the learned potential PET-MAD, which also gave the vibrations, and relaxed with its cell in r²SCAN (our DFT code). The gap with vibrations is from one snapshot, so its difference from the gap at rest is noisy. A gap is at Γ. It passes over one filled level for every 20 anions, and up to as many empty ones that are spread over fewer than ten atoms. The optical permittivity is from r²SCAN in VASP.", "check_against_measurements": {"summary": "This method failed its check, against internal photoemission from one group on 12 channels and photoemission from seven groups on silicon. Between channels, a change in the insulator's conduction edge over the channel's valence edge was 0.68 eV off (root mean square), where 0.5 was allowed and predicting no change gives 0.70. A change of insulator was 0.69 eV off for electrons, against 0.64, and 0.87 for holes, against 0.92. Without silica, both were about twice as far off as predicting no change. Against internal photoemission, the conduction edges of insulators other than silica lay 0.5 eV too low on silicon, on average, and 0.5 eV too high on germanium. Barriers for holes were 0.7 eV too high on average, and Al₂O₃'s and HfO₂'s on silicon 0.9 to 2.3 eV too high. Nine of the alloy channels weren't compared, SiGe among them. The channel's gap, which the barrier for electrons subtracts, is unchecked, as are the density, the permittivity and the bonds.", "properties": {}}, "caveats": ["By our own rule, a cell is partly crystallised if its cations' strongest Bragg peak is over half a perfect crystal's. Glassy ones have 0.15 to 0.4 of it, and some lie between.", "The hybrid's gaps of these glasses can miss those of real films by about 2 eV either way. Silica's is 9.9 eV against a measured 8.9 (Afanas'ev and Stesmans, 2000)."], "quench_ps": 13.8, "partly_crystallised": true, "density_g_cm3": 5.298, "optical_permittivity_zz": 3.746, "gap_ev": {"r2scan": 2.975, "hse06": 3.814, "dielectric_dependent_pbe0": 4.678, "dielectric_dependent_pbe0_with_vibrations": 4.565}, "cations": {"La": {"anions_around": 6.0, "median_bond_angstrom": 2.436}, "Sr": {"anions_around": 4.75, "median_bond_angstrom": 2.483}}, "largest_force_left_ev_angstrom": 0.012, "structure_from_learned_potential": {"lattice_angstrom": [[12.273, 0.0, 0.0], [0.0, 12.273, 0.0], [0.0, 0.0, 12.273]], "sites_fractional": [["La", 0.9467, 0.524, 0.0802], ["La", 0.9593, 0.1655, 0.4249], ["O", 0.5893, 0.8874, 0.2683], ["La", 0.9126, 0.3481, 0.6681], ["O", 0.8081, 0.813, 0.3559], ["O", 0.8545, 0.0765, 0.2837], ["O", 0.5337, 0.6874, 0.8165], ["La", 0.9855, 0.742, 0.2931], ["O", 0.0665, 0.7639, 0.6865], ["La", 0.1855, 0.146, 0.6386], ["O", 0.8239, 0.747, 0.6104], ["O", 0.2003, 0.3528, 0.3258], ["La", 0.1239, 0.7588, 0.0247], ["Sr", 0.6588, 0.3657, 0.4885], ["O", 0.0085, 0.6241, 0.9274], ["O", 0.9015, 0.8147, 0.1126], ["O", 0.4562, 0.028, 0.007], ["O", 0.6048, 0.1622, 0.7996], ["O", 0.6766, 0.877, 0.0124], ["O", 0.3169, 0.7779, 0.6582], ["La", 0.8674, 0.8559, 0.9215], ["O", 0.0714, 0.8455, 0.4379], ["La", 0.7123, 0.9838, 0.3954], ["O", 0.055, 0.9073, 0.9268], ["La", 0.5939, 0.5115, 0.1875], ["O", 0.414, 0.5708, 0.2252], ["La", 0.2018, 0.8893, 0.7729], ["O", 0.8009, 0.4668, 0.7938], ["O", 0.0793, 0.1211, 0.0543], ["Sr", 0.2223, 0.5287, 0.2407], ["La", 0.4826, 0.8171, 0.9653], ["La", 0.782, 0.3198, 0.9264], ["La", 0.9311, 0.6271, 0.7376], ["La", 0.7166, 0.7763, 0.1743], ["O", 0.0771, 0.5781, 0.4101], ["O", 0.3625, 0.881, 0.1848], ["La", 0.3091, 0.2081, 0.3782], ["O", 0.6162, 0.1329, 0.312], ["O", 0.326, 0.0223, 0.6658], ["La", 0.109, 0.2749, 0.1646], ["La", 0.9567, 0.0019, 0.1405], ["La", 0.2186, 0.9406, 0.3333], ["O", 0.9413, 0.2984, 0.267], ["O", 0.31, 0.7928, 0.4144], ["O", 0.385, 0.0295, 0.3831], ["La", 0.7486, 0.2339, 0.2234], ["O", 0.5898, 0.6667, 0.0626], ["O", 0.6232, 0.6527, 0.3006], ["O", 0.2869, 0.8291, 0.9408], ["O", 0.0842, 0.6468, 0.164], ["O", 0.1162, 0.899, 0.1746], ["La", 0.1787, 0.7098, 0.5297], ["La", 0.4303, 0.6372, 0.6617], ["Sr", 0.4319, 0.9146, 0.5418], ["O", 0.9521, 0.3475, 0.9876], ["O", 0.3011, 0.5615, 0.5527], ["O", 0.6283, 0.9682, 0.5712], ["O", 0.0629, 0.0109, 0.6986], ["O", 0.6917, 0.3936, 0.3061], ["La", 0.7258, 0.6726, 0.4624], ["La", 0.6711, 0.5859, 0.9025], ["La", 0.736, 0.1073, 0.6657], ["La", 0.4787, 0.0347, 0.2115], ["Sr", 0.1054, 0.418, 0.8787], ["O", 0.0514, 0.4898, 0.6888], ["O", 0.1479, 0.1089, 0.4348], ["O", 0.7964, 0.5014, 0.514], ["O", 0.7791, 0.7133, 0.836], ["O", 0.1387, 0.4328, 0.0832], ["O", 0.7984, 0.9503, 0.7645], ["O", 0.8692, 0.5944, 0.252], ["O", 0.7453, 0.4782, 0.0438], ["La", 0.2479, 0.0137, 0.0461], ["La", 0.9506, 0.8922, 0.5923], ["La", 0.1721, 0.4277, 0.5271], ["La", 0.0132, 0.1133, 0.8673], ["O", 0.8591, 0.035, 0.5174], ["O", 0.7922, 0.2496, 0.5454], ["O", 0.0836, 0.2595, 0.7571], ["O", 0.2372, 0.0742, 0.8662], ["O", 0.8587, 0.0417, 0.9854], ["O", 0.5331, 0.9266, 0.8172], ["La", 0.9172, 0.4583, 0.3756], ["La", 0.43, 0.0825, 0.8134], ["O", 0.5618, 0.7233, 0.5606], ["La", 0.6606, 0.8248, 0.7088], ["O", 0.2787, 0.1344, 0.1973], ["La", 0.4454, 0.7426, 0.2908], ["La", 0.6651, 0.0541, 0.9509], ["O", 0.0084, 0.3319, 0.5036], ["O", 0.6802, 0.2117, 0.0545], ["O", 0.8551, 0.2063, 0.7874], ["O", 0.2879, 0.2797, 0.5518]]}, "structure_after_r2scan": {"lattice_angstrom": [[11.934, 0.386, 0.314], [0.386, 12.724, -0.077], [0.314, -0.077, 12.309]], "sites_fractional": [["La", 0.9581, 0.5302, 0.0831], ["La", 0.9478, 0.1717, 0.4293], ["O", 0.5825, 0.8774, 0.2923], ["La", 0.9096, 0.3519, 0.6714], ["O", 0.816, 0.8163, 0.3447], ["O", 0.8603, 0.0797, 0.2862], ["O", 0.5323, 0.6856, 0.8261], ["La", 0.9996, 0.7419, 0.29], ["O", 0.0732, 0.7654, 0.686], ["La", 0.1803, 0.1432, 0.6279], ["O", 0.8362, 0.7468, 0.602], ["O", 0.1848, 0.3457, 0.3132], ["La", 0.1134, 0.7573, 0.0133], ["Sr", 0.6588, 0.3887, 0.5011], ["O", 0.0196, 0.6109, 0.9219], ["O", 0.9053, 0.8002, 0.1], ["O", 0.4434, 0.0397, 0.0046], ["O", 0.5892, 0.1569, 0.8084], ["O", 0.6653, 0.9064, 0.0407], ["O", 0.3239, 0.7812, 0.6473], ["La", 0.847, 0.8782, 0.9197], ["O", 0.075, 0.8393, 0.4379], ["La", 0.7159, 0.9818, 0.3956], ["O", 0.0388, 0.9101, 0.9269], ["La", 0.6047, 0.5059, 0.1929], ["O", 0.4197, 0.5617, 0.2212], ["La", 0.2009, 0.8933, 0.7686], ["O", 0.7986, 0.4717, 0.8006], ["O", 0.0634, 0.111, 0.0608], ["Sr", 0.2302, 0.5117, 0.2292], ["La", 0.4806, 0.8251, 0.972], ["La", 0.7875, 0.3316, 0.9381], ["La", 0.9454, 0.6363, 0.7384], ["La", 0.7178, 0.7767, 0.1756], ["O", 0.1079, 0.5721, 0.4142], ["O", 0.3756, 0.8723, 0.1612], ["La", 0.298, 0.2034, 0.3657], ["O", 0.6171, 0.1113, 0.2906], ["O", 0.321, 0.014, 0.6573], ["La", 0.0958, 0.2682, 0.1547], ["La", 0.9446, 0.9933, 0.1352], ["La", 0.2082, 0.9429, 0.3358], ["O", 0.9305, 0.3012, 0.2731], ["O", 0.3152, 0.7945, 0.4046], ["O", 0.3745, 0.0248, 0.3768], ["La", 0.7387, 0.2321, 0.2304], ["O", 0.5879, 0.6855, 0.0711], ["O", 0.6295, 0.6457, 0.3023], ["O", 0.2812, 0.832, 0.9359], ["O", 0.1018, 0.6451, 0.1548], ["O", 0.1088, 0.8918, 0.1784], ["La", 0.1946, 0.7067, 0.5243], ["La", 0.441, 0.6462, 0.6699], ["Sr", 0.4368, 0.9077, 0.525], ["O", 0.9627, 0.3309, 0.9878], ["O", 0.3123, 0.5544, 0.5794], ["O", 0.6266, 0.9721, 0.5724], ["O", 0.0599, 0.0149, 0.698], ["O", 0.6509, 0.3766, 0.3166], ["La", 0.7431, 0.6715, 0.4535], ["La", 0.6799, 0.5991, 0.9076], ["La", 0.734, 0.1121, 0.6708], ["La", 0.4803, 0.0155, 0.2112], ["Sr", 0.1081, 0.4103, 0.873], ["O", 0.0536, 0.4848, 0.6899], ["O", 0.1385, 0.1048, 0.4357], ["O", 0.8086, 0.5003, 0.5056], ["O", 0.783, 0.7266, 0.8395], ["O", 0.1352, 0.4257, 0.0805], ["O", 0.8034, 0.951, 0.7497], ["O", 0.8905, 0.5915, 0.267], ["O", 0.7581, 0.4928, 0.0503], ["La", 0.2417, 0.0071, 0.0461], ["La", 0.9521, 0.8965, 0.5958], ["La", 0.1867, 0.4277, 0.5429], ["La", 0.0089, 0.1195, 0.8709], ["O", 0.8567, 0.0382, 0.5179], ["O", 0.7857, 0.2554, 0.5515], ["O", 0.0829, 0.2588, 0.7549], ["O", 0.2256, 0.0685, 0.8679], ["O", 0.8398, 0.0593, 0.9858], ["O", 0.5291, 0.9206, 0.817], ["La", 0.9566, 0.4546, 0.3795], ["La", 0.4211, 0.071, 0.8037], ["O", 0.5794, 0.7198, 0.5653], ["La", 0.6643, 0.8286, 0.7012], ["O", 0.258, 0.1218, 0.1989], ["La", 0.4457, 0.734, 0.2706], ["La", 0.6406, 0.087, 0.9723], ["O", 0.0215, 0.3254, 0.512], ["O", 0.6655, 0.2475, 0.0626], ["O", 0.8454, 0.2154, 0.7879], ["O", 0.2923, 0.2714, 0.5438]]}, "run_times": ["r²SCAN and HSE06 on the channel's crystal in our DFT code (8 atoms): 26 s on 16 vCPUs (Intel Xeon).", "melt, quench and vibrations of the glass with PET-MAD, 6 runs (93 atoms): 1,514 to 1,642 s each on 4 vCPUs (AMD EPYC).", "r²SCAN relaxation of the glass in our DFT code, 6 runs (93 atoms): 165 to 1,077 s each on 16 vCPUs (AMD EPYC, Intel Xeon).", "levels of the glass in our DFT code, once with HSE06 and twice with dielectric-dependent PBE0, 6 runs (93 atoms): 235 to 712 s each on 16 vCPUs (AMD EPYC, Intel Xeon).", "melt and quench of the insulator on the channel with PET-MAD, 10 runs (202 atoms): 482 to 1,127 s each on 16 vCPUs (AMD EPYC, Intel Xeon).", "r²SCAN relaxation of the stack in our DFT code, 10 runs (202 atoms): 127 to 354 s each on 16 vCPUs (AMD EPYC, Intel Xeon)."]}